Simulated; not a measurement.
{"formula": "Li2AgCl3", "space_group": "Fdd2", "property": "relaxed structure and formation energy", "method": {"name": "r²SCAN", "program": "dft", "known_error": "On oxides and halides in our tests, it missed measured formation enthalpies by 0.07 eV per atom and volumes by 1% on average. Its competing phases and elements may have used any of our builds. Put on one zero, their energies agreed within 0.13 meV per atom in nine of ten, but about one magnetic run in fifty ended in another state."}, "notes": ["A learned potential took the relaxation's first steps, and DFT finished it. No distortion of lower symmetry was looked for, except any that an order of spins or orbitals brings, so the crystal may be unstable against one.", "The hull is built from a list of measured and predicted phases of these elements, in the same method. Most of those were relaxed by a learned potential and then loosely by DFT, which in a few left the potential's cell as it was.", "In our tests the cohesive energies of 22 transition metals missed by 0.4 eV per atom on average, and a compound carries its elements' errors in proportion.", "A label such as Li1 counts that element's sites, in the structure's order.", "The formation energy is relative to bcc Li, fcc Ag and Cl₂ molecules.", "r²SCAN puts Cu's and Ag's filled d levels too high, so such a compound's gap is typically 1 to 2 eV too narrow, and can close."], "structure": {"cell": {"a": 8.006, "b": 24.004, "c": 11.123}, "sites": [["Li", "8a", 0, 0, -0.001], ["Li", "8a", 0, 0, 0.5], ["Li", "16b", 0.0005, 0.1648, 0.4983], ["Ag", "16b", 0.0063, 0.3295, 0.4966], ["Cl", "16b", 0.0016, 0.2412, 0.3637], ["Cl", "16b", 0.0159, 0.0789, 0.8746], ["Cl", "16b", 0.0183, 0.4179, 0.8815]], "relaxed_in": "r²SCAN", "before_relaxation": {"source": "a calculated one from the Alexandria database", "space_group": "Fdd2", "cell": {"a": 8.079, "b": 24.267, "c": 11.291}, "sites": [["Li", "8a", 0, 0, 0], ["Li", "8a", 0, 0, 0.4996], ["Li", "16b", 0.001, 0.1647, 0.4978], ["Ag", "16b", 0.0036, 0.3295, 0.4975], ["Cl", "16b", 0.001, 0.2416, 0.3645], ["Cl", "16b", 0.0158, 0.079, 0.875], ["Cl", "16b", 0.0174, 0.4178, 0.8811]]}}, "values": {"formation_energy_eV_per_atom": -1.576, "energy_above_hull_meV_per_atom": 19, "cohesive_energy_eV_per_atom": 3.23, "band_gap_eV": 3.63, "gap_is_direct": true, "least_direct_gap_eV": 3.63, "density_g_per_cm3": 2.84, "volume_Å3_per_atom": 22.27, "magnetic_order": "none", "dimensions_of_bonding": 3, "is_polar": true, "nearest_neighbours_Å": {"Li–Cl": 2.35, "Ag–Cl": 2.58}, "neighbours": {"Li1, Li2 and Li3": "4 Cl at 2.35 to 2.39 Å [LiCl₄ tetrahedron, angles 104 to 116°]", "Ag": "4 Cl (2 at 2.58, 1 at 2.59 and 1 at 2.60 Å) [AgCl₄ tetrahedron, angles 103 to 113°]", "Cl1 and Cl3": "3 Li at 2.37 to 2.39 Å and 1 Ag at 2.58 Å", "Cl2": "2 Li at 2.35 Å (117° apart) and 2 Ag at 2.59 and 2.60 Å"}, "shortest_distances_of_other_pairs_Å": {"Li–Ag": 3.88, "Li–Li": 3.92}, "lowest_mixture_of_other_formulas": [{"formula": "LiCl", "space_group": "Fm-3m", "share_of_atoms": 0.667, "formation_energy_eV_per_atom": -2.071, "structure_is_from": "the Materials Project"}, {"formula": "AgCl", "space_group": "Fm-3m", "share_of_atoms": 0.333, "formation_energy_eV_per_atom": -0.642, "structure_is_from": "the Materials Project"}], "energy_above_that_mixture_meV_per_atom": 19}, "notes_on_the_results": {"notes": ["Through its 4 Cl, Li1 shares corners with 6 Li (Li–Cl–Li 114 to 117°) and 6 Ag. Through its 4 Cl, Li2 shares corners with 8 Li (Li–Cl–Li 113 to 115°) and 4 Ag. Through its 4 Cl, Li3 shares corners with 7 Li (Li–Cl–Li 111 to 117°) and 5 Ag. Through its 4 Cl, Ag shares corners with 10 Li and 2 Ag (Ag–Cl–Ag 103°).", "Learned potentials relaxed some other structures of this formula and put them higher, and DFT didn't calculate them. The nearest is in space group Pnma, and is estimated to lie about 100 meV per atom higher.", "The relaxed crystal is itself among the listed phases, one from Alexandria.", "No moments survive from a start with parallel spins.", "The band gap is direct, at Γ."]}, "run_times": {"relaxation_and_ground_state": ["The learned potential PET-MAD, first guess at the structure, which DFT may not use (24 atoms): 16 s on 4 vCPUs (AMD EPYC).", "r²SCAN single point (24 atoms, 25 k-points, spin-polarised): 58 s on 4 vCPUs (Intel Xeon).", "r²SCAN single point (24 atoms, 96 k-points): 16 s on 16 vCPUs (Intel Xeon).", "r²SCAN relaxation (24 atoms, 25 k-points, 5 steps): 19 s on 16 vCPUs (Intel Xeon).", "r²SCAN single point with band energies (24 atoms, 25 k-points, bands at 33 k-points): 26 s on 16 vCPUs (Intel Xeon).", "r²SCAN single point with band energies (24 atoms, 25 k-points, bands at 4 k-points): 32 s on 4 vCPUs (Intel Xeon).", "Together these used 23 vCPU-minutes."]}}